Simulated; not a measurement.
{"formula": "Sr2Pb2DyCu3O8", "space_group": "P4/mmm", "property": "refractive index and optical absorption", "method": {"name": "r²SCAN by independent particles, moved to HSE06's gap, without excitons, local fields, phonons or spin–orbit coupling", "program": "our DFT code", "known_error": "We have no test on magnets or with 4f electrons held in the core, and in our tests on 54 other crystals with direct gaps over 1.2 eV, it missed the refractive index measured below the gap by 3% on average."}, "notes": ["Spin–orbit coupling, which is left out, may change the gap and this spectrum.", "The onsets share the error of HSE06's gap. In our tests on nine magnetic oxides of copper, HSE06's gap was always wider than the measured one, by 1.4 eV on average.", "The remaining notes are on the crystal's structure and ground state.", "Dy is calculated as trivalent, with its 4f electrons held in the core, so their moment and levels are left out. Its PAW file is pslibrary's, regenerated with an added f projector that was set by agreement with VASP.", "r²SCAN binds monovalent Cu in oxides too weakly against divalent Cu and the metal, by about 0.1 eV for each Cu atom in our test against measurement. So it makes Cu₂O unstable against CuO and Cu, though the real one is stable.", "r²SCAN can choose the wrong magnetic order, or give one to a crystal that really has none."], "caution": "The crystal's structure or ground state is in some doubt; see the notes after the results.", "structure": {"cell": {"a": 3.797, "c": 15.791}, "sites": [["Sr", "2g", 0, 0, 0.2201], ["Pb", "2h", 0.5, 0.5, 0.3869], ["Dy", "1a", 0, 0, 0], ["Cu", "1b", 0, 0, 0.5], ["Cu", "2h", 0.5, 0.5, 0.1026], ["O", "2g", 0, 0, 0.3833], ["O", "2h", 0.5, 0.5, 0.2504], ["O", "4i", 0, 0.5, 0.0916]], "relaxed_in": "r²SCAN", "starting_structure": "a calculated one from the Materials Project"}, "values": {"refractive_index_at_long_wavelengths": 2.44, "electronic_permittivity": 5.95, "refractive_index_at_589_nm": 2.71, "refractive_index_at_589_nm_by_polarisation": {"across c": 2.81, "along c": 2.5}, "birefringence_at_long_wavelengths": 0.18, "birefringence_at_589_nm": 0.312, "abbe_number": null, "onset_of_direct_absorption_at_1_per_μm_eV": 2.26, "onset_above_band_gap_eV": 0.05, "onset_of_direct_absorption_at_10_per_μm_eV": 2.84, "direct_absorption_at_589_nm_per_μm": 0, "efficiency_of_an_ideal_solar_cell_0.5_μm_thick_by_direct_absorption_percent": 15.0}, "ground_state": {"method": "r²SCAN", "program": "our DFT code", "energy_above_hull_meV_per_atom": 13, "magnetic_order_without_4f_moments": "antiferromagnetic"}, "notes_on_the_results": {"notes": ["Every transition is moved up by 1.53 eV, which makes the least direct gap 2.21 eV, as in HSE06. That is also its band gap.", "The transition across r²SCAN's least direct gap is weak: its Kane energy 2|p|²/m is 0.07 eV, as a mean over polarisations (0.00 across c and 0.22 along c). Several states lie at each end, and the Kane energy is summed over those at one end. The first transition at that point whose mean Kane energy is 1 eV or more lies 1.29 eV higher.", "Some polarisation reaches 1 per μm at 2.21 eV, and at 2.55 eV all of them do, a spread of 0.34 eV. By axis, it is first reached at 2.55 eV across c and 2.21 eV along c.", "Up to 9 eV, the mean ε₂, smoothed, has peaks of 8.2 at 2.9 eV, 7.6 at 5.2 eV and 4.4 at 8.6 eV.", "The mean index rises by 0.3547 from 656 to 486 nm, for an Abbe number of 4.8, which doesn't count, since the crystal absorbs at or near those wavelengths.", "Sunlight (AM1.5G) offers 10.5 mA/cm² above the band gap of 2.21 eV, of which a film 500 nm thick on a mirror, with no reflection at its front, absorbs 8.6. With only the radiative loss of a perfect absorber with that gap, a film's efficiency would be 15.0%. That is as uncertain as the absorption near the edge.", "The shift exceeds the gap that it corrects, so the strength of the absorption near the edge is uncertain. Where that absorption is strong, the index is uncertain too, even at long wavelengths. In a magnet one shift for all transitions is crude, and those within an ion's own shell, which colour many such crystals, are missing. With Pb, spin–orbit coupling could lower the edge by as much as 1.2 eV. If p, d or f levels of Pb form a band edge, spin–orbit coupling mixes them, which can brighten a weak or forbidden transition, though not one that parity forbids, and can shrink the spread between polarisations. The 4f electrons of Dy are held in the core, so every transition from or to them is missing, and the real crystal can absorb light below these onsets.", "The remaining notes are on the crystal's structure and ground state.", "Without a U, the gap in r²SCAN of a compound with moments on an open d shell can be several times too narrow."]}, "run_times": {"this_property": ["Our DFT code, HSE06 single point with band energies (32 atoms, 16 k-points, bands at 3 k-points, spin-polarised): 8.9 min on 16 vCPUs (Intel Xeon).", "Our DFT code, r²SCAN single point with independent-particle optics, 2 runs (32 atoms, 100 k-points, spin-polarised): 31 s (1 k-point for the optics, 72 empty bands) and 16 min (127 empty bands) on 16 vCPUs (AMD EPYC).", "Together these used 6.9 vCPU-hours."]}}